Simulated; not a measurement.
{"material": "amorphous Hf₀.₅Mg₀.₅O₀.₉₁N₀.₃₉ on GaN", "family": "amorphous insulators on GaN and silicon carbide", "design": {"channel": "GaN", "host": "Hf", "guest": "Mg", "share": 0.5, "nitrogen": 0.3}, "what": "one cell of amorphous Hf₀.₅Mg₀.₅O₀.₉₁N₀.₃₉", "formula": "Hf25Mg25N20O45", "method": "Quenched from the melt with the learned potential PET-MAD, which also gave the vibrations, and relaxed with its cell in r²SCAN (our DFT code). The gap with vibrations is from one snapshot, so its difference from the gap at rest is noisy. A gap is at Γ. It passes over one filled level for every 20 anions, and up to as many empty ones that are spread over fewer than ten atoms. The optical permittivity is from r²SCAN in VASP.", "check_against_measurements": {"summary": "Barriers for holes were compared with 18 photoemission values from three groups, mostly of simple oxides on GaN. A change of insulator within one group's values was 0.63 eV off, against 1.03 eV for predicting no change, but among the metal oxides alone it was hardly better than predicting no change. Barriers for electrons failed the same check (1.6 eV off, no better than no change), and oxynitrides, the interface's own dipole and the other properties are unchecked.", "properties": {"barrier for holes": {"bar": "missed, with an error in a change of 0.63 eV, where 0.5 was allowed and predicting no change gives 1.03", "least_change_taken_as_resolved": "0.65 eV"}}, "failed": {"barrier for electrons": "an error in a change of 1.63 eV, against a bar of 0.50 and 1.60 for predicting no change"}}, "known_limit": "Against 12 measured cases on GaN and SiC, ten of this method's conduction edges were within about 0.8 eV, as often high as low. MgO's was about 3 eV too low, and that of an oxide of Al and Ti 1.5 eV too high. So a change in the barrier for electrons between insulators was no better than predicting none.", "caveats": ["By our own rule, a cell is partly crystallised if its cations' strongest Bragg peak is over half a perfect crystal's. Glassy ones have 0.15 to 0.4 of it, and some lie between.", "The hybrid's gaps of these glasses can miss those of real films by about 2 eV either way. Silica's is 9.9 eV against a measured 8.9 (Afanas'ev and Stesmans, 2000), and MgO's barriers on GaN are 2.3 eV for holes and 0.1 for electrons, against a measured 1.2 and 2.8 (Supardan and colleagues, 2019)."], "quench_ps": 13.8, "partly_crystallised": false, "density_g_cm3": 6.802, "optical_permittivity_zz": 4.234, "gap_ev": {"r2scan": 3.381, "hse06": 4.142, "dielectric_dependent_pbe0": 4.755, "dielectric_dependent_pbe0_with_vibrations": 4.683}, "cations": {"Hf": {"anions_around": 5.52, "median_bond_angstrom": 2.109}, "Mg": {"anions_around": 4.48, "median_bond_angstrom": 2.052}}, "largest_force_left_ev_angstrom": 0.03, "structure_from_learned_potential": {"lattice_angstrom": [[11.381, 0.0, 0.0], [0.0, 11.381, 0.0], [0.0, 0.0, 11.381]], "sites_fractional": [["Mg", 0.767, 0.4559, 0.6451], ["Hf", 0.7995, 0.8599, 0.4454], ["Hf", 0.8584, 0.4685, 0.9389], ["Hf", 0.1225, 0.2362, 0.4892], ["Hf", 0.8524, 0.9266, 0.7284], ["O", 0.9526, 0.2354, 0.3859], ["O", 0.9783, 0.8971, 0.8702], ["N", 0.1173, 0.0918, 0.6066], ["Mg", 0.0298, 0.127, 0.246], ["Mg", 0.8641, 0.764, 0.94], ["O", 0.0751, 0.6697, 0.7873], ["N", 0.9317, 0.7381, 0.3828], ["Hf", 0.169, 0.4716, 0.2471], ["O", 0.4827, 0.7033, 0.5747], ["O", 0.7985, 0.3717, 0.7919], ["O", 0.4212, 0.9981, 0.6021], ["O", 0.075, 0.2995, 0.1798], ["O", 0.291, 0.7713, 0.7199], ["O", 0.4788, 0.3752, 0.9977], ["Hf", 0.8109, 0.589, 0.4114], ["O", 0.8475, 0.1228, 0.6696], ["Mg", 0.2296, 0.6111, 0.6937], ["Hf", 0.9423, 0.6844, 0.1992], ["Hf", 0.5932, 0.0557, 0.6], ["Mg", 0.3951, 0.7587, 0.885], ["Mg", 0.2838, 0.0917, 0.6742], ["Mg", 0.2927, 0.4509, 0.4662], ["N", 0.2087, 0.8492, 0.4622], ["O", 0.9108, 0.0003, 0.4408], ["Hf", 0.6192, 0.901, 0.9455], ["O", 0.0006, 0.8638, 0.638], ["Mg", 0.4371, 0.5108, 0.2918], ["Hf", 0.0359, 0.2878, 0.0045], ["O", 0.717, 0.4443, 0.4707], ["O", 0.2891, 0.4592, 0.6379], ["N", 0.1989, 0.7729, 0.96], ["N", 0.6452, 0.1596, 0.4644], ["Mg", 0.5741, 0.7775, 0.3627], ["N", 0.8107, 0.7558, 0.7625], ["Mg", 0.9616, 0.686, 0.6578], ["O", 0.3948, 0.1298, 0.9829], ["Hf", 0.1157, 0.5945, 0.9483], ["N", 0.6885, 0.9135, 0.3244], ["Hf", 0.4328, 0.014, 0.1067], ["Mg", 0.8353, 0.1507, 0.487], ["N", 0.7112, 0.9199, 0.6048], ["O", 0.9377, 0.6226, 0.0123], ["O", 0.517, 0.3799, 0.7594], ["N", 0.1169, 0.7184, 0.2143], ["Mg", 0.3434, 0.7457, 0.2709], ["Hf", 0.0731, 0.9661, 0.5007], ["O", 0.551, 0.8146, 0.7978], ["O", 0.4785, 0.6224, 0.9685], ["O", 0.3199, 0.3806, 0.2613], ["O", 0.129, 0.4055, 0.4194], ["O", 0.7628, 0.6296, 0.2313], ["Hf", 0.3689, 0.8313, 0.5602], ["Mg", 0.0086, 0.1751, 0.7236], ["O", 0.6439, 0.5682, 0.6942], ["O", 0.9764, 0.5168, 0.274], ["N", 0.6126, 0.0111, 0.1081], ["O", 0.893, 0.548, 0.573], ["O", 0.3017, 0.2531, 0.4942], ["N", 0.6533, 0.2269, 0.9588], ["N", 0.2696, 0.5956, 0.3499], ["Mg", 0.3599, 0.498, 0.9968], ["Mg", 0.7337, 0.1427, 0.0888], ["O", 0.582, 0.4679, 0.2092], ["Hf", 0.6164, 0.6395, 0.1081], ["Hf", 0.4899, 0.2471, 0.8727], ["Hf", 0.6543, 0.746, 0.672], ["N", 0.6973, 0.7011, 0.4808], ["O", 0.112, 0.6252, 0.5632], ["O", 0.5998, 0.1491, 0.7449], ["Mg", 0.6194, 0.3362, 0.3837], ["O", 0.7622, 0.999, 0.8766], ["O", 0.8695, 0.0669, 0.152], ["Hf", 0.9542, 0.0183, 0.0023], ["Mg", 0.5676, 0.5538, 0.5343], ["Hf", 0.1504, 0.8568, 0.1072], ["Mg", 0.9228, 0.3526, 0.2498], ["O", 0.4479, 0.8823, 0.9906], ["N", 0.7043, 0.7795, 0.0355], ["O", 0.3034, 0.8965, 0.1871], ["Mg", 0.7653, 0.9042, 0.1641], ["O", 0.2567, 0.5248, 0.8531], ["N", 0.9393, 0.1683, 0.9006], ["N", 0.1121, 0.0403, 0.0719], ["O", 0.4742, 0.4302, 0.4554], ["O", 0.6841, 0.5155, 0.9839], ["O", 0.4259, 0.8537, 0.3928], ["N", 0.076, 0.3235, 0.6505], ["Hf", 0.6448, 0.3631, 0.0833], ["Hf", 0.1269, 0.7013, 0.4054], ["Hf", 0.6073, 0.0789, 0.3], ["Mg", 0.4166, 0.3399, 0.6221], ["N", 0.4319, 0.0895, 0.279], ["O", 0.2261, 0.9979, 0.8085], ["O", 0.186, 0.2588, 0.9198], ["O", 0.2119, 0.5181, 0.0814], ["N", 0.8476, 0.3572, 0.073], ["N", 0.0332, 0.4337, 0.9007], ["O", 0.1515, 0.0829, 0.3654], ["Hf", 0.1436, 0.8453, 0.8057], ["Hf", 0.1987, 0.3649, 0.7738], ["O", 0.4989, 0.6808, 0.2364], ["O", 0.9363, 0.8452, 0.1007], ["Hf", 0.7682, 0.1968, 0.8251], ["Mg", 0.3028, 0.9784, 0.3449], ["Mg", 0.3512, 0.2328, 0.331], ["Mg", 0.2315, 0.0991, 0.9426], ["Mg", 0.0425, 0.4688, 0.5561], ["Mg", 0.5686, 0.5187, 0.8454], ["O", 0.6644, 0.2397, 0.2245], ["O", 0.3372, 0.2388, 0.7479]]}, "structure_after_r2scan": {"lattice_angstrom": [[11.335, 0.0, 0.022], [0.0, 11.671, 0.088], [0.022, 0.088, 11.202]], "sites_fractional": [["Mg", 0.763, 0.458, 0.6483], ["Hf", 0.802, 0.8634, 0.4463], ["Hf", 0.8643, 0.4675, 0.9377], ["Hf", 0.1179, 0.2432, 0.489], ["Hf", 0.8534, 0.928, 0.7311], ["O", 0.9507, 0.236, 0.3914], ["O", 0.9804, 0.8955, 0.8705], ["N", 0.1174, 0.1002, 0.6097], ["Mg", 0.0151, 0.1179, 0.2569], ["Mg", 0.8622, 0.7606, 0.9406], ["O", 0.0766, 0.67, 0.7873], ["N", 0.9326, 0.7358, 0.3846], ["Hf", 0.1735, 0.5063, 0.2527], ["O", 0.4812, 0.7041, 0.5751], ["O", 0.804, 0.3699, 0.7919], ["O", 0.4221, 0.9997, 0.6008], ["O", 0.0676, 0.2666, 0.1749], ["O", 0.2928, 0.7667, 0.7202], ["O", 0.4841, 0.384, 0.9781], ["Hf", 0.806, 0.5942, 0.4167], ["O", 0.8516, 0.1201, 0.6721], ["Mg", 0.2362, 0.6091, 0.6903], ["Hf", 0.9409, 0.6812, 0.1983], ["Hf", 0.5936, 0.052, 0.6018], ["Mg", 0.3964, 0.7623, 0.8868], ["Mg", 0.2862, 0.0937, 0.6753], ["Mg", 0.2924, 0.4449, 0.4603], ["N", 0.2099, 0.8579, 0.4691], ["O", 0.9143, 0.0022, 0.4346], ["Hf", 0.6175, 0.9015, 0.9467], ["O", 0.0029, 0.8671, 0.6374], ["Mg", 0.443, 0.5153, 0.2961], ["Hf", 0.0265, 0.278, 0.0043], ["O", 0.7137, 0.4491, 0.4741], ["O", 0.2867, 0.4565, 0.6349], ["N", 0.2017, 0.7676, 0.9614], ["N", 0.6444, 0.1589, 0.4665], ["Mg", 0.5762, 0.78, 0.3665], ["N", 0.8135, 0.7579, 0.7619], ["Mg", 0.9605, 0.6892, 0.6585], ["O", 0.3877, 0.1368, 0.981], ["Hf", 0.1193, 0.5922, 0.9462], ["N", 0.686, 0.9182, 0.3296], ["Hf", 0.4284, 0.0182, 0.1033], ["Mg", 0.8351, 0.1473, 0.4908], ["N", 0.7133, 0.9198, 0.6055], ["O", 0.9391, 0.6199, 0.0081], ["O", 0.5322, 0.3708, 0.7421], ["N", 0.1192, 0.7086, 0.2171], ["Mg", 0.3519, 0.7503, 0.2766], ["Hf", 0.0767, 0.9761, 0.504], ["O", 0.5495, 0.8202, 0.7959], ["O", 0.4819, 0.6254, 0.9698], ["O", 0.3167, 0.3976, 0.2662], ["O", 0.123, 0.4119, 0.4136], ["O", 0.7645, 0.6249, 0.2342], ["Hf", 0.3724, 0.8348, 0.5649], ["Mg", 0.0173, 0.1777, 0.7381], ["O", 0.6433, 0.5716, 0.7015], ["O", 0.9838, 0.515, 0.2561], ["N", 0.609, 0.0138, 0.1074], ["O", 0.8914, 0.5514, 0.5782], ["O", 0.2978, 0.2603, 0.4843], ["N", 0.6517, 0.2293, 0.9582], ["N", 0.2755, 0.6076, 0.363], ["Mg", 0.3653, 0.5021, 0.9969], ["Mg", 0.7386, 0.1418, 0.085], ["O", 0.5762, 0.4696, 0.1972], ["Hf", 0.6168, 0.6365, 0.106], ["Hf", 0.4909, 0.2476, 0.8663], ["Hf", 0.656, 0.7453, 0.6754], ["N", 0.6976, 0.7064, 0.4846], ["O", 0.1113, 0.6276, 0.5647], ["O", 0.5977, 0.1398, 0.7489], ["Mg", 0.6195, 0.3328, 0.3959], ["O", 0.7611, 0.9924, 0.8783], ["O", 0.8659, 0.0559, 0.159], ["Hf", 0.9532, 0.0081, 0.0075], ["Mg", 0.5606, 0.5539, 0.5437], ["Hf", 0.1531, 0.8499, 0.1085], ["Mg", 0.9382, 0.3522, 0.2519], ["O", 0.4435, 0.8889, 0.9891], ["N", 0.7024, 0.7807, 0.0391], ["O", 0.3039, 0.895, 0.1901], ["Mg", 0.7595, 0.9042, 0.1663], ["O", 0.26, 0.5228, 0.8505], ["N", 0.9214, 0.1609, 0.9139], ["N", 0.1153, 0.0244, 0.065], ["O", 0.4761, 0.4316, 0.4582], ["O", 0.6907, 0.5153, 0.9817], ["O", 0.4294, 0.8582, 0.3943], ["N", 0.0718, 0.3278, 0.6485], ["Hf", 0.6505, 0.3621, 0.0812], ["Hf", 0.127, 0.7139, 0.4135], ["Hf", 0.6039, 0.0824, 0.2978], ["Mg", 0.415, 0.3389, 0.6164], ["N", 0.4281, 0.0962, 0.2749], ["O", 0.2335, 0.9864, 0.8024], ["O", 0.1494, 0.2263, 0.8809], ["O", 0.2194, 0.5235, 0.0811], ["N", 0.8502, 0.3552, 0.0718], ["N", 0.0421, 0.4292, 0.9049], ["O", 0.1517, 0.0845, 0.3658], ["Hf", 0.145, 0.8406, 0.8044], ["Hf", 0.1922, 0.3654, 0.7733], ["O", 0.505, 0.6806, 0.2414], ["O", 0.9378, 0.8388, 0.1024], ["Hf", 0.7668, 0.1991, 0.8217], ["Mg", 0.3047, 0.9814, 0.3467], ["Mg", 0.3346, 0.2384, 0.3131], ["Mg", 0.2283, 0.0898, 0.9344], ["Mg", 0.0414, 0.4744, 0.5551], ["Mg", 0.5673, 0.5053, 0.8471], ["O", 0.6636, 0.2398, 0.2235], ["O", 0.3379, 0.2411, 0.7469]]}, "run_times": ["r²SCAN and HSE06 on the channel's crystal in our DFT code (4 atoms): 11 s on 16 vCPUs (Intel Xeon).", "melt, quench and vibrations of the glass with PET-MAD, 6 runs (115 atoms): 2,309 to 3,335 s each on 4 vCPUs (AMD EPYC).", "r²SCAN relaxation of the glass in our DFT code, 6 runs (115 atoms): 183 to 632 s each on 16 vCPUs (AMD EPYC, Intel Xeon).", "levels of the glass in our DFT code, once with HSE06 and twice with dielectric-dependent PBE0, 6 runs (115 atoms): 439 to 1,338 s each on 16 vCPUs (AMD EPYC, Intel Xeon).", "melt and quench of the insulator on the channel with PET-MAD, 10 runs (296 atoms): 740 to 1,300 s each on 16 vCPUs (AMD EPYC, Intel Xeon).", "r²SCAN relaxation of the stack in our DFT code, 10 runs (386 atoms): 496 to 1,217 s each on 16 vCPUs (AMD EPYC, Intel Xeon)."]}